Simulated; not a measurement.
{"formula": "VF2", "space_group": "P4_2/mnm", "property": "lattice thermal conductivity", "of": {"temperature_K": 600}, "method": {"name": "the phonons' Boltzmann equation with three-phonon, four-phonon and isotope scattering but none by spins, and wave-like tunnelling between branches, on forces from r²SCAN+U", "program": "The DFT code, phono3py 4.13 and FourPhonon 1.3, with our own scripts for the force constants", "known_error": "In our test of r²SCAN near 300 K on 44 crystals that are bonded in three dimensions, it lay typically 13% above single crystals' measured values and 50% above polycrystals', and one in ten was off by a factor of 2. None of those was a metal or a magnet, or held hydrogen."}, "notes": ["The conductivity is a mean over directions, for the perfect lattice as it is at 0 K, whether or not that survives to this temperature.", "The force constants were fitted to the forces in 54 randomly displaced supercells, with Born charges found by perturbation theory with PBEsol+U, on the crystal as relaxed in that, with a U of 2.4 eV on V.", "The strongest bonds set the cubic forces' share, which says little of a loosely held atom.", "The carriers' medians are weighted by the heat that each mode carries, and that of the free path needn't be the product of the other two. These medians follow whichever modes still carry the heat, so more scattering can raise them.", "Branches are counted from the lowest at each wavevector.", "The phonons' mesh has 2,057 wavevectors, and a listed mode's share of the heat is that of all its equivalent wavevectors together. The modes nearest Γ also stand for the longer waves that the mesh misses, so their shares, and those of the lowest frequencies, depend on the mesh. The four-phonon rates are sampled at random, so the lifetime and share of a mode that is scattered mostly that way can be far off.", "Tunnelling between branches is in the conductivity, and is left out of the shares of the heat and of the medians.", "The grains' walls are taken to scatter every phonon. The values by axis within one grain have the bulk crystal's tunnelling.", "The heat capacity and the diffusivity too are the vibrations' alone.", "Wavevectors q are in the reciprocal axes of the conventional cell.", "The remaining notes are on the crystal's structure and ground state.", "In our tests on five chlorides and bromides, the gap in r²SCAN with a U was up to 1.5 eV too narrow. We have tested no fluoride, whose gap may be several eV too narrow.", "r²SCAN+U can choose the wrong magnetic order, or give one to a crystal that really has none."], "structure": {"cell": {"a": 4.825, "c": 3.224}, "sites": [["V", "2a", 0, 0, 0], ["F", "4f", 0.3043, 0.3043, 0]], "relaxed_in": "r²SCAN+U (U = 1 eV on V)", "starting_structure": "a measured one from the Crystallography Open Database"}, "values": {"conductivity_W_per_m_K": 6.0, "conductivity_by_axis_W_per_m_K": {"a": 5.0, "b": 5.0, "c": 8.1}, "isotopically_pure_conductivity_W_per_m_K": 6.0, "conductivity_in_100_nm_grains_W_per_m_K": 5.2, "conductivity_by_axis_within_one_100_nm_grain_W_per_m_K": {"a": 4.2, "b": 4.2, "c": 7.0}, "frequency_below_which_heat_is_carried_in_100_nm_grains_cm-1": {"50%": 113, "90%": 243}, "percent_of_heat_by_the_lowest_three_branches_in_100_nm_grains": 53, "lattice_thermal_diffusivity_mm2_per_s": 1.9, "isochoric_heat_capacity_MJ_per_m3_K": 3.16, "heat_carriers": {"median_free_path_nm": 9.0, "median_speed_km_per_s": 2.9, "median_lifetime_ps": 2.6, "percent_of_heat_capacity_that_carries_half_the_heat": 3.6}, "frequency_below_which_heat_is_carried_cm-1": {"50%": 102, "90%": 223}, "percent_of_heat_by_frequency_cm-1": {"0 to 50": 20, "50 to 100": 29, "100 to 150": 23, "150 to 200": 14, "200 to 250": 6, "250 to 300": 4, "over 300": 4}, "percent_of_heat_by_branch": {"1": 30, "2": 20, "3": 7, "4": 16, "5": 6, "6": 3, "7 to 18": 18}, "modes_that_carry_the_most_heat": [{"branch": 1, "at": "q = (1/11, 0, 0)", "equivalent_wavevectors": 4, "frequency_cm-1": 17, "speed_km_per_s": 2.8, "lifetime_ps": 69, "percent_of_heat": 1.9}, {"branch": 1, "at": "q = (1/11, 0, 1/17)", "equivalent_wavevectors": 8, "frequency_cm-1": 23, "speed_km_per_s": 2.6, "lifetime_ps": 38, "percent_of_heat": 1.6}, {"branch": 2, "at": "q = (1/11, 0, 1/17)", "equivalent_wavevectors": 8, "frequency_cm-1": 35, "speed_km_per_s": 4.4, "lifetime_ps": 11, "percent_of_heat": 1.2}, {"branch": 1, "at": "q = (2/11, 1/11, 0)", "equivalent_wavevectors": 8, "frequency_cm-1": 39, "speed_km_per_s": 5.6, "lifetime_ps": 8.0, "percent_of_heat": 1.2}, {"branch": 2, "at": "q = (1/11, 0, 0)", "equivalent_wavevectors": 4, "frequency_cm-1": 31, "speed_km_per_s": 4.9, "lifetime_ps": 13, "percent_of_heat": 1.1}, {"branch": 3, "at": "q = (1/11, 0, 0)", "equivalent_wavevectors": 4, "frequency_cm-1": 34, "speed_km_per_s": 5.4, "lifetime_ps": 10, "percent_of_heat": 1.1}, {"branch": 1, "at": "q = (2/11, 1/11, 1/17)", "equivalent_wavevectors": 16, "frequency_cm-1": 37, "speed_km_per_s": 3.1, "lifetime_ps": 12, "percent_of_heat": 1.0}, {"branch": 2, "at": "q = (1/11, 1/11, 1/17)", "equivalent_wavevectors": 8, "frequency_cm-1": 37, "speed_km_per_s": 3.5, "lifetime_ps": 15, "percent_of_heat": 1.0}], "heat_capacity_weighted_anharmonic_linewidth_percent_of_frequency": 3.7, "that_linewidth_without_four_phonon_scattering_percent": 2.4, "cubic_forces_at_classical_thermal_displacements_percent_of_harmonic": 29, "four_phonon_percent_of_heat_carrying_phonons_scattering": 22, "tunnelling_percent_of_conductivity": 6}, "ground_state": {"method": "r²SCAN+U", "program": "dft", "energy_above_hull_meV_per_atom": 0, "magnetic_order": "antiferromagnetic"}, "notes_on_the_results": {"notes": ["The forces are those of the antiferromagnetic state that was calculated, at 0 K. Its spins then have less symmetry than the crystal, so the fit averages the force constants over their domains, and misses the harmonic forces by 1.9%. Heat that the spins carry is left out, and so is their scattering of phonons. That scattering would lower the lattice's part, above all where the spins are disordered. In our test at 300 K, MnF₂, MnO and MnTe, and NiO and Fe₂O₃ with a U, came out at 0.7 to 1.4 times their measured conductivities, but Cr₂O₃ at 3.4 times.", "The conductivity would be 34% higher without four-phonon scattering, and 2% lower in the relaxation-time approximation.", "Our own correction for the longest sound waves, which phono3py's mesh samples poorly, gives 6% of the conductivity.", "Tunnelling isn't calculated again for the mean values without four-phonon scattering, with one isotope of each element and in grains, but is held at 0.37 W/(m K).", "By the fitted force constants, the lowest optical mode at Γ is 49 cm⁻¹, moving the atoms mostly perpendicular to c, with 100% of its kinetic energy on F; and the lowest mode of the waves that double the cell, at M, is 88 cm⁻¹, moving the atoms mostly perpendicular to c, with 69% of its kinetic energy on V and 31% on F.", "A separate calculation of its harmonic spectrum, by frozen waves, found no imaginary mode at its own wavevectors."]}, "run_times": {"this_property": ["Drawing of randomly displaced supercells: 1 s on 4 vCPUs (AMD EPYC).", "r²SCAN+U single point, 52 runs (spin-polarised): from 13 s (48 atoms, 6 k-points) to 33 s (36 atoms, 12 k-points) on 16 vCPUs, summing to 19 min.", "r²SCAN+U single point, 6 runs (spin-polarised): from 27 s (36 atoms, 2×2×2 k-mesh) to 30 s (48 atoms, 4 k-points) on 4 vCPUs (AMD EPYC), summing to 2.8 min.", "PBEsol+U single point, 2 runs (12 atoms, spin-polarised): 11 s (64 k-points) and 20 s (240 k-points) on 4 vCPUs (AMD EPYC).", "PBEsol+U relaxation (12 atoms, 64 k-points, spin-polarised, 5 steps): 16 s on 4 vCPUs (AMD EPYC).", "PBEsol+U single point with band energies, 2 runs (12 atoms, 240 k-points, spin-polarised): 13 s (bands at 145 k-points) and 17 s (bands at 21 k-points) on 16 vCPUs (AMD EPYC).", "PBEsol+U DFPT permittivity and Born charges with their ground state (12 atoms, 96 k-points, 192-point k-mesh for the field's response in a reduced basis, 576-point k-mesh for the sum of the electric susceptibility, spin-polarised): 2.5 min on 16 vCPUs (AMD EPYC).", "phono3py and FourPhonon, phonon Boltzmann transport with three-phonon scattering and randomly sampled four-phonon processes, after a fit of force constants to given forces (6 atoms, 2,057 three-phonon q-points): 4.9 min on 16 vCPUs (Intel Xeon).", "Together these used 7.3 vCPU-hours."]}}